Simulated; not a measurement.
{"formula": "C24H20BCs", "space_group": "I-42m", "property": "refractive index and optical absorption", "method": {"name": "r²SCAN+rVV10 by independent particles, moved to HSE06's gap, without excitons, local fields, phonons or spin–orbit coupling", "program": "dft", "known_error": "In our tests on 54 crystals with direct gaps over 1.2 eV, it missed the refractive index measured below the gap by 3% on average, while Abbe numbers were about a quarter too high, and absorption near the edge was often only half the measured."}, "notes": ["Local fields would lower the index and the absorption most for light polarised perpendicular to its chains.", "Coordinates of k are in the reciprocal axes of the conventional cell.", "The remaining notes are on the crystal's structure and ground state.", "The gap in r²SCAN+rVV10 is typically 20 to 30% too narrow, by our tests."], "structure": {"cell": {"a": 11.036, "c": 8.295}, "sites": [["Cs", "2a", 0, 0, 0], ["B", "2b", 0, 0, 0.5], ["C", "8i", 0.0829, 0.0829, 0.3785], ["C", "8i", 0.2116, 0.2116, 0.1347], ["C", "16j", 0.0408, 0.1933, 0.3154], ["C", "16j", 0.1032, 0.2568, 0.1963], ["H", "8i", 0.2408, 0.2408, 0.5393], ["H", "16j", 0.0447, 0.2295, 0.6418], ["H", "16j", 0.0662, 0.341, 0.1496]], "relaxed_in": "r²SCAN+rVV10", "starting_structure": "a measured one from the Crystallography Open Database"}, "values": {"refractive_index_at_long_wavelengths": 1.75, "electronic_permittivity": 3.05, "refractive_index_at_589_nm": 1.79, "refractive_index_at_589_nm_by_polarisation": {"across c": 1.82, "along c": 1.73}, "birefringence_at_long_wavelengths": 0.077, "birefringence_at_589_nm": 0.087, "abbe_number": 23, "onset_of_direct_absorption_at_1_per_μm_eV": 4.82, "onset_above_band_gap_eV": 0.05, "onset_of_direct_absorption_at_10_per_μm_eV": 4.84, "direct_absorption_at_589_nm_per_μm": 0, "efficiency_of_an_ideal_solar_cell_0.5_μm_thick_by_direct_absorption_percent": 0.0}, "ground_state": {"method": "r²SCAN+rVV10", "program": "dft", "energy_above_hull_meV_per_atom": 133, "magnetic_order": "none"}, "notes_on_the_results": {"notes": ["Every transition is moved up by 0.76 eV, which makes the least direct gap 4.82 eV, as in HSE06. The band gap in HSE06 is 4.78 eV, and without phonons nothing is absorbed between the two.", "The transition across r²SCAN+rVV10's least direct gap, at a point near k = (0.07, 0, 0.47), is weak: its Kane energy 2|p|²/m is 0.68 eV, as a mean over polarisations (1.0 across c and 0.03 along c). That is summed over the 2 transitions within about 0.03 eV of the lowest. The first transition at that point whose mean Kane energy is 1 eV or more lies 0.54 eV higher. But absorption is strong just above that gap, so the transition across the least direct gap doesn't describe the edge.", "Up to 12 eV, the mean ε₂, smoothed, has peaks of 3.7 at 5.4 eV, 7.5 at 6.0 eV, 1.7 at 9.8 eV and 1.8 at 10.6 eV.", "The onsets share the error of HSE06's gap. In our tests on crystals other than halides to which it gave 4 to 6 eV, HSE06 missed 14 measured band gaps by 0.4 eV on average, nearly always too narrow, and 28 edges of absorption by as much, either way.", "The remaining notes are on the crystal's structure and ground state.", "Its volume ends 6% smaller than in the measured structure from which it began. The calculation leaves out thermal and zero-point expansion."]}, "run_times": {"this_property": ["HSE06 single point with band energies (46 atoms, 3×3×3 k-mesh, bands at 6 k-points): 64 s on 16 vCPUs (AMD EPYC).", "r²SCAN+rVV10 single point with independent-particle optics (46 atoms, 32 k-points, 118 empty bands): 9.5 min on 4 vCPUs (AMD EPYC).", "r²SCAN+rVV10 single point with independent-particle optics (46 atoms, 32 k-points, 1 k-point for the optics, 72 empty bands): 26 s on 16 vCPUs (AMD EPYC).", "Together these used 62 vCPU-minutes."]}}